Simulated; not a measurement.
{"formula": "Lu2O2(O2)", "space_group": "C2/m", "property": "point defect", "of": {"defect": "F on O's site", "site": ["O", "4i", 0.1454, 0, 0.8535]}, "method": {"name": "HSE06 supercell at one k-point, with the atoms held where r²SCAN left them after a search in PBEsol, and corrected for its size", "program": "VASP 6.6.1, with our DFT code for the band gap and the permittivities, and pydefect 0.10.1 for the correction"}, "notes": ["The remaining notes are on the crystal's structure and ground state.", "The gap in r²SCAN is typically 20 to 30% too narrow, by our tests."], "caution": "Some of these results are doubtful; see the notes after them.", "values": {"host_band_gap_eV": 5.93, "stable_charges": [1, -1], "transition_levels": [{"charges": "+1/-1", "above_valence_band_eV": 2.01, "below_conduction_band_eV": 3.91}]}, "structure": {"cell": {"a": 6.762, "b": 3.577, "c": 6.035, "beta": 95.77}, "sites": [["Lu", "4i", 0.1795, 0, 0.2278], ["O", "4i", 0.1454, 0, 0.8535], ["O", "4i", 0.4042, 0, 0.5478]], "relaxed_in": "r²SCAN", "starting_structure": "a calculated one from the Alexandria database"}, "ground_state": {"method": "r²SCAN", "program": "our DFT code", "energy_above_hull_meV_per_atom": 25, "magnetic_order": "none"}, "notes_on_the_results": {"notes": ["Charges from +1 to −1 were calculated, in a supercell of 72 atoms whose images lie 9.5 Å apart. There, at one mean-value k-point, away from Γ, VASP relaxed 15 defect structures with PBEsol, and then, with r²SCAN, the best at each charge that the defect held. A relaxation stops, often at its first step in the second functional, once it is predicted to gain under 4 meV more in the first or 8 meV in the second, and that gain is counted. One that runs out of steps may have up to 50 meV left. The size correction (after Kumagai and Oba) uses a static permittivity of 10.1 to 11.4 by axis. Of two sites it is on the one that is lowest at a charge of +1, by 1.20 eV in PBEsol. Its other charges were started only there, and on another site its levels may differ.", "VASP then ran HSE06 on three of the defect's structures and on the perfect cell, with the atoms held. Those are the states that were stable in r²SCAN or might become so, and the hybrid hasn't tested any other charge. The valence-band top is the perfect cell's highest level, moved by r²SCAN's step from its k-point to the true top, and the gap of 5.9 eV is HSE06's by our DFT code.", "As the Fermi level rises through the gap, the defect's charge goes from +1 to −1. (+1/−1) lies 2.01 eV above the valence-band top and 3.91 eV below the conduction-band bottom. It takes more than one electron at once (negative U), and there the charge 0 lies 0.66 eV higher.", "Counting from the valence-band top, the study from r²SCAN's energies, in the same gap, has (+1/−1) at 1.85 eV.", "At a charge of +1, it has 4 Lu at 2.29 to 2.42 Å and 4 O at 2.61 to 2.76 Å, where O had 4 Lu at 2.20 to 2.25 Å and 4 O at 2.67 to 2.80 Å. At a charge of −1, it has 6 Lu at 2.37 to 2.84 Å and 8 O at 2.38 to 2.84 Å, where O had 4 Lu at 2.20 to 2.25 Å and 1 O at 2.67 Å (of which 1 Lu is now 4.51 Å away), and lies 2.2 Å off the site, and one O atom has moved 2.4 Å towards the defect's site.", "At a charge of −1, HSE06 leaves a force of 0.9 eV/Å, net of any in the perfect cell, on an atom, so that state might gain up to some tenths of an eV by relaxing.", "At a charge of −1 it has moved so far that it is really an interstitial beside a vacancy. Only the nearest neighbours are listed, so longer bonds may be left out.", "HSE06 often makes so wide a gap too narrow, by a few tenths of an eV or, in the widest, by over 2 eV, so levels may lie further from one edge or both than is given, and one just inside the true gap may be missed."], "on_the_method": {"known_error": "Twenty donors' levels were 0.13 eV from measured ones on average, but the eight deeper than 0.1 eV were 0.3 off and the worst 1.2."}}, "run_times": {"this_property": ["Our DFT code, r²SCAN single point (6 atoms, 128 k-points): 6 s on 4 vCPUs (AMD EPYC).", "Our DFT code, HSE06 single point with band energies (6 atoms, 81 k-points, bands at 8 k-points): 38 s on 16 vCPUs (Intel Xeon).", "Our DFT code, r²SCAN single point with band energies (6 atoms, 256 k-points, bands at 4 k-points): 7 s on 4 vCPUs (Intel Xeon Platinum 8488C).", "Our DFT code, r²SCAN DFPT Γ-point phonons, permittivity and Born charges with their ground state (6 atoms, 128 k-points, further k-points of its own for the field's response): 11 s on 16 vCPUs (AMD EPYC).", "pydefect, finite-size charge corrections, 16 runs: 2 to 3 s each on 4 vCPUs, summing to 38 s.", "Its runs, timed or not, include those on the perfect crystal, and the semilocal search for the defect's structures."]}}